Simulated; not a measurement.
{"formula": "FrPaTe3", "space_group": "Pm-3m", "property": "spin–orbit splittings at the band edges", "method": {"name": "r²SCAN with spin–orbit coupling", "program": "dft", "known_error": "In our tests on 11 semiconductors with no atom heavier than tellurium, r²SCAN's split-off energies were typically 5% under the measured ones (in Carrier and Wei, arXiv:cond-mat/0403409), while its gaps are usually too narrow, and its spin splittings have had only one test against measurement (Sakano et al., arXiv:1205.3005)."}, "notes": ["The bands, and so the gap, were made self-consistent with spin–orbit coupling, with no atom moved.", "The crystal has an inversion, which with time reversal keeps every level twofold, so no band's spins are split.", "The ground state's gap with the coupling is from another run, whose band edges were sought in another way.", "The remaining notes are on the crystal's structure and ground state.", "Nearly all the compounds of Fr from which the hull is built are copies of like elements' compounds, so a missing competing phase is likelier than usual.", "Few compounds of Pa have been made, so a missing competing phase is likelier than usual.", "The ground state's two gaps alone don't show whether spin–orbit coupling has inverted the bands.", "Without spin–orbit coupling, a narrow gap in r²SCAN+rVV10 of a compound of Sb, Te, Hg or Tl can be too wide as well as too narrow.", "With spin–orbit coupling a gap in r²SCAN+rVV10 is usually too narrow, unless the bands are inverted, so it needn't be nearer the real one than the gap without."], "caution": "Some of these results are doubtful; see the notes after them.", "values": {"r²SCAN_gap_without_the_coupling_eV": 0.56, "r²SCAN_gap_with_the_coupling_eV": 0.2, "valence_top_at": "R", "conduction_bottom_at": "R", "valence_split_off_energy_eV": 0.46, "valence_spin_splitting_meV": 0, "valence_spin_splitting_coefficient_α_eV_Å": 0, "conduction_spin_splitting_meV": 0, "conduction_spin_splitting_coefficient_α_eV_Å": 0}, "structure": {"cell": {"a": 5.923}, "sites": [["Fr", "1a", 0, 0, 0], ["Pa", "1b", 0.5, 0.5, 0.5], ["Te", "3c", 0, 0.5, 0.5]], "relaxed_in": "r²SCAN+rVV10", "starting_structure": "a guess, made by putting other elements into another crystal's structure, with its cell estimated from like compounds, by learned potentials and a fit to DFT's volumes"}, "ground_state": {"method": "r²SCAN+rVV10", "program": "dft", "energy_above_hull_meV_per_atom": 0, "magnetic_order": "none"}, "notes_on_the_results": {"notes": ["In so narrow a gap the coupling may have inverted the bands, which this calculation doesn't check.", "Without the coupling, the valence edge at R is a threefold level. With it, the edge there is fourfold, counting spins, and a twofold level lies 461 meV lower, which is the split-off energy.", "Without the coupling, the conduction edge at R is a threefold level. With it, the second pair of levels there lies under 1 meV higher than the first, and the third 39 meV higher. The closest fit to one threefold level has a split-off energy of 39 meV, with the reverse of the coupling's sign in p orbitals. That doesn't count as a value, since without the coupling another level lies only 48 meV beyond it, and may be among those pairs."]}, "run_times": {"this_property": ["r²SCAN single point, 2 runs (5 atoms): 12 s (54 k-points) and 15 s (256 k-points) on 4 vCPUs (Intel Xeon).", "r²SCAN single point with band energies, 3 runs (5 atoms, 108 k-points): from 14 s (bands at 15 k-points) to 18 s (bands at 10 k-points) on 4 vCPUs (Intel Xeon), summing to 49 s.", "r²SCAN+SOC single point with band energies (5 atoms, 5×5×5 k-mesh, with a search for the band edges over many further k-points): 37 s on 16 vCPUs (Intel Xeon).", "Together these used 15 vCPU-minutes."]}}